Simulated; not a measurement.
{"formula": "Ba3Co2RuO9", "space_group": "Cm", "property": "effective masses", "method": {"name": "r²SCAN+U without spin–orbit coupling or phonons, as the bare bands' conductivity masses, averaged over each edge's carriers at 300 K", "program": "The DFT code and BoltzTraP2 26.3.1"}, "notes": ["A carrier's mass is the harmonic mean over directions.", "The distance to the next band is the least at one k-point, among the states within 0.1 eV of the edge.", "The masses are averaged over magnetic domains.", "The moments are held in their order, which a real crystal may have lost at 300 K. Another order, even of nearly the same energy, can halve or double a heavy mass.", "Values are capped at 50 mₑ. A heavier mass is only rough, and the interpolation's noise can make it far too light.", "These masses can depend strongly on the U, and with the same U two codes differed by a quarter in one of our tests. Real carriers in such a crystal may hop as small polarons, which are left out.", "The remaining notes are on the crystal's structure and ground state.", "r²SCAN+U can choose the wrong magnetic order, or give one to a crystal that really has none.", "With a U, an order of the d orbitals can distort a crystal far more than it really does."], "caution": "Some of these results are doubtful; see the notes after them.", "values": {"electron_mass_mₑ": 33, "electron_masses_by_direction_mₑ": {"along a": 16, "along b": 43, "normal to the ab plane": "over 50"}, "electron_density_of_states_mass_mₑ": 16, "effective_density_of_conduction_states_at_300_K_per_cm3": 1.7e+21, "distance_to_the_next_conduction_band_of_its_spin_eV": 0.16, "hole_mass_mₑ": 30, "hole_masses_by_direction_mₑ": {"at 2° from c": 20, "along b": 37, "at 2° from the normal to the bc plane": 42}, "hole_density_of_states_mass_mₑ": 16, "effective_density_of_valence_states_at_300_K_per_cm3": 1.6e+21, "distance_to_the_next_valence_band_of_its_spin_eV": 0.03}, "structure": {"cell": {"a": 9.864, "b": 5.681, "c": 7.787, "beta": 114.71}, "sites": [["Ba", "2a", 0, 0, 0], ["Ba", "2a", 0.2104, 0, 0.6295], ["Ba", "2a", 0.4349, 0, 0.2996], ["Co", "2a", 0.7212, 0, 0.1603], ["Co", "2a", 0.8366, 0, 0.5038], ["Ru", "2a", 0.5985, 0, 0.7969], ["O", "2a", 0.5134, 0, 0.9864], ["O", "2a", 0.7202, 0, 0.6573], ["O", "2a", 0.9253, 0, 0.3304], ["O", "4b", 0.2055, 0.2819, 0.3276], ["O", "4b", 0.2375, 0.279, 0.9891], ["O", "4b", 0.4702, 0.2518, 0.6581]], "relaxed_in": "r²SCAN+U (U = 2.3 eV on Co)", "starting_structure": "a guess, made by putting other elements into another crystal's structure, and relaxing or resizing it with learned potentials"}, "ground_state": {"method": "r²SCAN+U", "program": "dft", "energy_above_hull_meV_per_atom": 10, "magnetic_order": "antiferromagnetic"}, "notes_on_the_results": {"notes": ["Electrons: 16.4 mₑ along a, 43.1 along b and 140 normal to the ab plane, with a harmonic mean of 32.9. Their density-of-states mass, with all bands and valleys, is 16.3 mₑ. At the edge's own wavevector, the next band of its spin lies 0.18 eV higher. Among the states within 0.1 eV of the edge, that vertical distance falls to about 0.16 eV.", "The gap of these bands, 1.23 eV, is well under HSE06's, 2.62, but HSE06 can overstate the gaps of such compounds, so either may be the nearer.", "The magnetic cell is twice as large as the crystal's primitive cell. That folds the bands, so the next band can be the same one, brought from another wavevector.", "The remaining notes are on the crystal's structure and ground state.", "The crystal's structure is within 0.1 Å of space group R3m.", "The crystal's relaxation began in space group R3m with 15 atoms in the primitive cell, and didn't keep that symmetry.", "Against the structure on which the magnetic orders were first compared, the lowest one's relaxation shifts atoms by up to 0.06 Å.", "The crystal has moments on Ru, which has no U, and in our tests on such compounds the gap in r²SCAN+U was typically a third of HSE06's.", "The ground state leaves out spin–orbit coupling, which is strong on Ru, and can change or remove the moments, and with them the order and any gap."], "on_the_method": {"known_error": "We have no test on magnets or on bands as narrow as its electrons' and holes', whose masses depend strongly on the functional and the U, and whose real carriers often hop as small polarons."}}, "run_times": {"this_property": ["r²SCAN+U single point with band energies, 4 runs (30 atoms, 120 k-points, spin-polarised): from 2.2 min (bands at 61 k-points) to 5.0 min (bands at 320 k-points) on 16 vCPUs (AMD EPYC), summing to 14 min.", "BoltzTraP2, band interpolation and Boltzmann transport (30 atoms, 16 bands, 103 irreducible k-points): 5 s on 4 vCPUs (AMD EPYC).", "Together these used 3.8 vCPU-hours."]}}